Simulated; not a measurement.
{"stack_from_the_bottom_up": "Mo(001) | about 7.5 O atoms per nm² | Mo(001)", "subject": "The electrical resistance and the adhesion of a join that holds foreign atoms, such as an etch, a precursor or the air leaves, as at the floor of a via in a chip's wiring.", "series": ["Conductors on both sides of about 7.5 O atoms per nm² (what changes is the conductor)", "O between two crystals of Mo(001) (what changes is its amount)", "About 7.5 foreign atoms per nm² between two crystals of Mo(001) (what changes is their element)"], "method": {"structure": "Plane-wave PAW r²SCAN in our DFT code, at 0 K, with a smooth cutoff centred on 540 eV and no spin–orbit coupling. The slab has 86 atoms and 60 Å², with vacuum beyond it and a dipole correction. Its crystals share one plane lattice, at which each bulk was relaxed along the normal. Each lead's outer planes keep that bulk's spacing, and the upper ones move as one block. The rest was relaxed with 12 k-points in the plane and 0.2 eV of Gaussian smearing, with spin. The candidate forms were ranked without spin, and only the lowest few were tried with it.", "search": "The learned potentials PET-MAD-XS and PET-MAD proposed forms, in 1,215 relaxations and short anneals. Those varied each crystal's translation and twin, the foreign atoms' places, and the number of each lead's atoms at its face (by whole formula units), which come from or go to its bulk. 4 of 4 independent searches ended within 0.01 J/m² of PET-MAD's lowest. r²SCAN relaxed 13 forms, and the lowest that kept both leads' crystals whole is given, whose start PET-MAD had put 0.02 J/m² over its own. The faces, their orientation and the repeat were chosen, and the foreign atoms were kept at the join and from forming a gas's molecules, so their loss wasn't tried.", "resistance": "Landauer transmission at zero bias between two semi-infinite perfect crystals, from plane-wave PAW DFT in our DFT code, in r²SCAN, PBEsol and LAK (the meta-GGA of Lebeda, Aschebrock and Kümmel), all on one structure. The junction's potential comes from a slab of 170 atoms, with about 15 Å or more of each crystal, k-points that span 38 Å or more, a Gaussian smearing of 0.1 eV and no search for lower electronic states. Each crystal's potential comes from a bulk run of its own. The plane waves fade out smoothly around 540 eV in r²SCAN, 510 eV in PBEsol and 570 eV in LAK. The conductance per area, G, is averaged over the electrons' energies at 300 K, with the atoms at rest, and is summed over 86 inequivalent k-points in r²SCAN, on a fixed mesh of 14×12. With G₁ and G₂ the perfect crystals' ballistic conductances, the specific resistance is 1/G − (1/G₁ + 1/G₂)/2, a formula that takes the arriving electrons' directions to be randomised. 1 fΩ m² is 10⁻¹⁵ Ω m².", "adhesion": "The work of separation is the least that was found for a cut at the join, with the foreign atoms free to take any place on either face, so a fast crack may need more. The leads' atoms only relax after each such move, though that can rebuild a face. None comes from or goes to the bulk on parting, so the faces keep any vacancies of the join. The potentials relaxed 1,003 partings, and r²SCAN their best 6. Those came from two independent searches, whose works differed by 0.06 J/m² (1.5%). They tried other places for the foreign atoms only in cuts that ran among them or within about a plane of the nearest, though then from any depth, and only relaxed the other cuts. Each half keeps the stack's plane lattice, and was shaken and relaxed by r²SCAN, with no other search for reconstructions. The energies are single points with 30 k-points and 0.15 eV of smearing, extrapolated to none, each with a search for lower electronic states, which tries other magnetic orders in r²SCAN only. PBEsol and RPBE use r²SCAN's structures, scaled evenly to their own mean volume of the two leads."}, "checks_and_errors": {"resistance": "This method missed its lab check. On sharp joins of 27 pairs of elemental metals, the main method differed from the resistances measured in cold, mostly sputtered multilayers by a factor of 1.8 on average, with 16 too high, and several off by over threefold. A magnet counted by a quarter of the sum of its two spins' resistances. Without the 4 pairs that mix most in those samples the mean factor was 1.6. Where two pairs' measurements differ by over 75%, it ordered them rightly 83% of the time. Through a layer of h-BN it was many orders of magnitude under the one measurement, whose transferred sheet may not have been in clean contact. We found no usable measurement for a conducting liner, a residue or a compound's join. As a second code, SIESTA with TBtrans repeated 88 of our smaller junctions in PBEsol, on the same structures and by the same formula. Of those, 53 had a liner or residue, and 81 were drawn at random. It gave no result on 2 more. It hadn't finished 2 more. Our DFT code's whole resistance differed from SIESTA's by a median 1.9%, and by at most 17%.", "adhesion": "Works of adhesion missed our lab check, on 12 similar pairs, nearly all with Cu. Clean cells at 0 K differed from the measurements, most of which were made hot, by 99% of their size on average (10 too high).", "our_tests_of_these_stacks": "In 12 stacks, longer leads with refined k-points moved the resistance by under 4%, but by 9% through graphene. In eight, denser k-points moved the work by under 1%. The structure is far less sure. Nearly tied forms have differed twofold in resistance. In ten such joins a repeat of 1.6 to 2 times the area, with nearly the same amount, changed the resistance by a median 11% and by up to 33%. It changed the work by a median 11% and by up to 43%, except that the weakest join's doubled. Those changes include any misses of the searches. In 12 drawn at random, a search of twice the effort from another seed ended over 0.01 J/m² lower twice and higher twice, by up to 0.09 J/m² (about 4% of a typical work). ", "limits": "A join with foreign atoms is in the lowest form that was found with the conductors' faces free to rearrange, and not as a process would leave it. Leads of one conductor are aligned or twinned, so their clean join has no ordinary grain boundary and little or no resistance, whereas two conductors' has its own. The repeat is too small for wide islands. Semilocal functionals can make an oxide or a halide conduct too well."}, "layers_in_r²SCAN": {"lower Mo": {"crystal": "bcc", "surface_cells": 6, "principal_strains_in_the_plane_percent": [0.0, 0.0], "strain_along_the_normal_percent": 0.0}, "O": {"atoms": {"O": 4}, "atoms_per_nm2": 6.7, "range_of_their_heights_A": 1.72}, "upper Mo": {"crystal": "bcc", "surface_cells": 6, "principal_strains_in_the_plane_percent": [0.0, 0.0], "strain_along_the_normal_percent": 0.0, "least_angle_between_its_closest_rows_and_those_of_the_crystal_below_deg": 0}, "the_conductor's_atoms_at_the_join_beyond_two_perfect_faces": -2}, "resistance": {"by_method": {"r²SCAN": {"specific_resistance_fOhm_m2": 0.505, "conductance_per_fOhm_m2": 0.7634, "perfect_crystal's_ballistic_conductance_per_fOhm_m2": 1.24, "percent_of_channels_reflected": 38.6, "change_in_the_resistance_on_every_other_k_point_percent": -2.1}, "PBEsol": {"specific_resistance_fOhm_m2": 0.483, "conductance_per_fOhm_m2": 0.7887, "perfect_crystal's_ballistic_conductance_per_fOhm_m2": 1.27, "percent_of_channels_reflected": 38.1, "change_in_the_resistance_on_every_other_k_point_percent": -2.1}, "LAK": {"specific_resistance_fOhm_m2": 0.53, "conductance_per_fOhm_m2": 0.7361, "perfect_crystal's_ballistic_conductance_per_fOhm_m2": 1.21, "percent_of_channels_reflected": 39.0, "change_in_the_resistance_on_every_other_k_point_percent": -0.9}}, "range_across_methods_as_percent_of_their_mean": 9.3, "what_it_adds_to_a_via_of_10_by_10_nm_in_r²SCAN_ohm": 5.05}, "adhesion": {"the weakest cut": {"work_of_separation_J_m2": {"r²SCAN": 4.02, "PBEsol": 4.32, "RPBE": 3.27}, "O_atoms_on_each_half": {"lower": 2, "upper": 2}, "outer_layers_of_each_relaxed_half_ending_at_its_face": {"lower": "6 Mo / 6 Mo / 5 Mo / 2 O", "upper": "6 Mo / 6 Mo / 5 Mo / 2 O"}, "work_functions_of_the_parted_faces_in_r²SCAN_eV": {"lower half": 3.58, "upper half": 3.58}}}, "other_low_forms": [{"r²SCAN_energy_over_the_given_form_J_m2": 0.047, "the_conductor's_atoms_at_the_join_beyond_two_perfect_faces": -1, "r²SCAN_specific_resistance_fOhm_m2": 0.78}, {"r²SCAN_energy_over_the_given_form_J_m2": 0.168, "the_conductor's_atoms_at_the_join_beyond_two_perfect_faces": -1, "r²SCAN_specific_resistance_fOhm_m2": 0.953}], "with_copper_for_comparison": {"Cu(111) | about 7.5 O atoms per nm² | Cu(111)": {"specific_resistance_fOhm_m2": {"r²SCAN": 1.27, "PBEsol": 1.19, "LAK": 1.32}, "work_of_separation_J_m2": {"r²SCAN": 1.55, "PBEsol": 1.49, "RPBE": 0.67}}}, "bonds_and_charges_in_r²SCAN": {"O": {"its_atoms": {"O": {"atoms": 4, "mean_bader_charge_e": -1.15, "mean_hirshfeld_moment_muB": 0.0}}, "their_neighbours": {"O-O": {"shortest_A": 2.51}, "O-Mo": {"shortest_A": 1.99, "within_2.53_A": {"for_each_atom": 4.5, "mean_A": 2.13}}}, "the_leads'_atoms_within_its_range_of_heights": {"Mo": {"atoms": 10, "mean_bader_charge_e": 0.24, "mean_hirshfeld_moment_muB": 0.02}}, "the_leads'_atoms_that_it_touches_beyond_that_range": {"Mo": {"atoms": 8, "mean_bader_charge_e": 0.24, "mean_hirshfeld_moment_muB": -0.03}}}, "the leads' deeper relaxed planes": {"lower Mo": {"Mo": {"atoms": 14, "mean_bader_charge_e": 0.01, "mean_hirshfeld_moment_muB": -0.01}}, "upper Mo": {"Mo": {"atoms": 14, "mean_bader_charge_e": 0.01, "mean_hirshfeld_moment_muB": -0.01}}}, "net_bader_charge_e_per_nm2": {"O": -7.7}}, "notes": ["From the bottom up, the repeat's layers of atoms around the O are 6 Mo / 6 Mo / 5 Mo + 2 O / 5 Mo + 2 O / 6 Mo / 6 Mo, with 1.6, 1.6, 1.6, 1.6 and 1.6 Å between their mean heights. The plane there that the fewest bonds between the leads' atoms cross has 78% as many as in the lower crystal, counting a bond as fading from 2.81 to 3.14 Å.", "r²SCAN found moments of up to 1.1 μB in the stack, 1.1 μB in the lower half and 1.1 μB in the upper half, counting the slab's far faces. The other methods' single points lost them, so those moments may be an artefact of r²SCAN."], "structure": {"about": "The relaxed slab. Its first 18 atoms and its next 18 are perfect crystal, which the lower and the upper lead continue.", "cell_A": [[7.0454, 0.0, 0.0], [2.8182, 8.4545, 0.0], [0.0, 0.0, 35.0]], "atoms_A": [["Mo", 3.523, 3.523, 9.651], ["Mo", 6.341, 4.932, 9.651], ["Mo", 2.114, 6.341, 9.651], ["Mo", 4.932, 7.75, 9.651], ["Mo", 4.932, 0.705, 9.651], ["Mo", 0.705, 2.114, 9.651], ["Mo", 1.409, 4.227, 8.075], ["Mo", 4.227, 5.636, 8.075], ["Mo", 7.045, 7.045, 8.075], ["Mo", 0.0, 0.0, 8.075], ["Mo", 2.818, 1.409, 8.075], ["Mo", 5.636, 2.818, 8.075], ["Mo", 6.341, 4.932, 6.5], ["Mo", 2.114, 6.341, 6.5], ["Mo", 4.932, 7.75, 6.5], ["Mo", 4.932, 0.705, 6.5], ["Mo", 0.705, 2.114, 6.5], ["Mo", 3.523, 3.523, 6.5], ["Mo", 4.151, 5.613, 23.743], ["Mo", 8.378, 4.204, 23.743], ["Mo", 5.56, 2.795, 23.743], ["Mo", 2.742, 1.386, 23.743], ["Mo", 9.787, 8.431, 23.743], ["Mo", 6.969, 7.022, 23.743], ["Mo", 9.083, 6.318, 25.318], ["Mo", 6.264, 4.909, 25.318], ["Mo", 3.446, 3.5, 25.318], ["Mo", 7.674, 2.091, 25.318], ["Mo", 4.855, 0.681, 25.318], ["Mo", 4.855, 7.727, 25.318], ["Mo", 6.969, 7.022, 26.893], ["Mo", 4.151, 5.613, 26.893], ["Mo", 8.378, 4.204, 26.893], ["Mo", 5.56, 2.795, 26.893], ["Mo", 2.742, 1.386, 26.893], ["Mo", 9.787, 8.431, 26.893], ["Mo", 4.876, 0.757, 15.994], ["Mo", 3.628, 3.495, 15.934], ["Mo", 6.237, 4.986, 15.97], ["Mo", 9.119, 6.323, 15.906], ["Mo", 4.981, 7.645, 15.902], ["Mo", 2.789, 1.462, 14.394], ["Mo", 5.719, 2.779, 14.364], ["Mo", 1.394, 4.164, 14.381], ["Mo", 4.198, 5.63, 14.329], ["Mo", 7.041, 7.054, 14.338], ["Mo", 7.037, 0.06, 14.363], ["Mo", 0.715, 2.105, 12.736], ["Mo", 3.519, 3.509, 12.812], ["Mo", 6.338, 4.929, 12.798], ["Mo", 9.153, 6.35, 12.79], ["Mo", 4.93, 7.748, 12.787], ["Mo", 4.929, 0.716, 12.83], ["Mo", 5.628, 2.818, 11.224], ["Mo", 1.412, 4.235, 11.219], ["Mo", 4.225, 5.635, 11.215], ["Mo", 7.04, 7.046, 11.216], ["Mo", -0.008, -0.007, 11.211], ["Mo", 2.824, 1.406, 11.219], ["Mo", 2.636, 1.414, 17.459], ["Mo", 2.845, 8.377, 17.423], ["Mo", 7.009, 7.04, 17.487], ["Mo", 4.101, 5.718, 17.491], ["Mo", 1.388, 4.151, 17.4], ["Mo", 3.474, 3.446, 19.0], ["Mo", 7.59, 2.129, 19.029], ["Mo", 4.87, 0.745, 19.013], ["Mo", 4.884, 7.733, 19.064], ["Mo", 9.086, 6.309, 19.056], ["Mo", 6.272, 4.849, 19.031], ["Mo", 8.381, 4.193, 20.564], ["Mo", 5.55, 2.803, 20.658], ["Mo", 2.745, 1.4, 20.581], ["Mo", 9.789, 8.434, 20.595], ["Mo", 6.975, 7.013, 20.603], ["Mo", 4.152, 5.615, 20.607], ["Mo", 6.273, 4.916, 22.182], ["Mo", 3.441, 3.503, 22.175], ["Mo", 7.682, 2.09, 22.169], ["Mo", 4.852, 0.674, 22.174], ["Mo", 4.857, 7.728, 22.179], ["Mo", 9.088, 6.317, 22.177], ["O", 1.209, 0.981, 15.899], ["O", 7.246, 3.276, 15.837], ["O", 6.063, 1.632, 17.557], ["O", 5.055, 3.928, 17.494]]}, "run_times": ["r²SCAN relaxation of a bulk crystal, in our DFT code (1 atoms): 10 s on 8 vCPUs (AMD EPYC).", "r²SCAN relaxation of the bulk crystals on their common plane lattice, in our DFT code (1 atoms): 15 s on 8 vCPUs (AMD EPYC).", "search for the stack's forms with the learned potentials PET-MAD-XS and PET-MAD, 4 runs (87 atoms): 1,714 to 3,071 s each on 16 vCPUs (AMD EPYC).", "r²SCAN relaxation of the stack, in our DFT code, 16 runs (85 to 88 atoms): 13 to 32 s each on one H200.", "r²SCAN single point of a strained bulk crystal, in our DFT code (1 atoms): 22 s on 8 vCPUs (AMD EPYC).", "r²SCAN single point, in our DFT code, 9 runs (43 to 87 atoms): 54 to 319 s each on one H200.", "r²SCAN single point, in our DFT code (86 atoms): 444 s on one H100.", "search for the weakest cut with the learned potentials PET-MAD-XS and PET-MAD, 2 runs (86 atoms): 196 to 315 s each on 16 vCPUs (AMD EPYC).", "r²SCAN relaxation of one of the parted halves, in our DFT code, 14 runs (41 to 45 atoms): 9 to 15 s each on one H200.", "PBEsol relaxation of a bulk crystal, in our DFT code (1 atoms): 8 s on 16 vCPUs (AMD EPYC).", "PBEsol single point, in our DFT code, 3 runs (43 to 86 atoms): 18 to 23 s each on one H200.", "RPBE relaxation of a bulk crystal, in our DFT code (1 atoms): 10 s on 16 vCPUs (AMD EPYC).", "RPBE single point, in our DFT code, 3 runs (43 to 86 atoms): 14 to 27 s each on one H200.", "r²SCAN transmission in our DFT code, 3 runs (170 to 171 atoms): 71 to 82 s each on one H200.", "PBEsol transmission in our DFT code (170 atoms): 74 s on one H200.", "LAK transmission in our DFT code (170 atoms): 86 s on one H200."]}